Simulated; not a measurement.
{"formula": "SrCa4P8", "space_group": "C2/m", "property": "point defect", "of": {"defect": "O on P's site", "site": ["P", "8j", 0.2221, 0.3453, 0.7332]}, "method": {"name": "r²SCAN supercell at one k-point, searched from several starting structures in PBEsol, corrected for its size, and set against HSE06's band edges", "program": "VASP 6.6.1, with our DFT code for the band edges and the permittivity, and pydefect 0.10.1 for the correction"}, "notes": ["Charges from +1 to −1 were calculated, in a supercell of 52 atoms whose images lie 11.0 Å apart. There, at one mean-value k-point, away from Γ, VASP relaxed twelve defect structures with PBEsol, and then, with r²SCAN, the best at each charge that the defect held. A relaxation stops, often at its first step in the second functional, once it is predicted to gain under 4 meV more in the first or 8 meV in the second, and that gain is counted. One that runs out of steps may have up to 50 meV left. The size correction (after Kumagai and Oba) uses a static permittivity of 14.0 to 15.9 by axis. Of three sites it is on the one that is lowest at a charge of +1, by 0.10 and 5.14 eV in PBEsol. Its other charges were started only there, and on another site its levels may differ.", "O₂ is taken as no richer than at 1000 K and 1 bar, and all else is at 0 K.", "Only the nearest neighbours are listed, so longer bonds may be left out.", "The remaining notes are on the crystal's structure and ground state.", "The gap in r²SCAN is typically 20 to 30% too narrow, by our tests."], "structure": {"cell": {"a": 6.993, "b": 11.929, "c": 7.545, "beta": 107.18}, "sites": [["Sr", "2a", 0, 0, 0], ["Ca", "4g", 0, 0.3262, 0], ["Ca", "4h", 0, 0.1645, 0.5], ["P", "4i", 0.2805, 0, 0.7425], ["P", "4i", 0.4486, 0, 0.3386], ["P", "8j", 0.2221, 0.3453, 0.7332]], "relaxed_in": "r²SCAN", "starting_structure": "a calculated one, made by putting other elements into a structure from the Materials Project or the Crystallography Open Database and relaxing it with the learned potential PET-OMat"}, "values": {"host_band_gap_eV": 1.87, "stable_charges": [1, -1], "transition_levels": [{"charges": "+1/-1", "above_valence_band_eV": 1.17, "below_conduction_band_eV": 0.7}], "formation_energy_with_fermi_level_at_valence_band_top_eV": {"+1": 0.43, "0": 1.91, "-1": 2.77}, "formation_energy_with_fermi_level_in_mid_gap_eV": 1.37, "growth_for_these_energies": {"favours_the_defect": "most", "chemical_potentials_from_elements_at_0_K_eV": {"O": -4.2, "P": -0.28}, "in_equilibrium_with": ["the phases into which the crystal would decompose, in its place", "solid SrP₂ from the Materials Project", "solid Sr₃P₄ from the Materials Project", "solid Sr₃(PO₄)₂ from the Materials Project"]}, "capture_of_a_carrier": {"charge_before": 0, "captures": "electron", "zero_phonon_line_eV": 1.0, "relaxation_energy_eV": 0.46, "mean_phonon_energy_meV": 37, "huang_rhys_factor": 12.4, "classical_barrier_to_nonradiative_capture_eV": 0.16, "emission_peak_if_radiative_eV": 0.54, "emission_width_at_300_K_eV": 0.39}}, "ground_state": {"method": "r²SCAN", "program": "our DFT code", "energy_above_hull_meV_per_atom": 7, "magnetic_order": "none"}, "notes_on_the_results": {"notes": ["Aligned by the mean electrostatic potential, HSE06's valence-band top lies 0.32 eV below r²SCAN's, and its conduction-band bottom 0.15 eV above r²SCAN's, whose gap is 1.40 eV with the supercell's settings. Unless it is said below, a deep level stays put while those edges move, so its depth changes by that edge's shift.", "The level (+1/−1) takes more than one electron at once (negative U), and there the charge 0 lies 0.31 eV higher.", "At a charge of +1, it has 1 P at 1.61 Å, where P had 1 P at 2.18 Å, and lies 0.8 Å off the site. At a charge of −1, it has 3 Ca at 2.19 to 2.32 Å and 1 Sr at 2.61 Å, where P had 1 P at 2.18 Å (of which 1 P is now 3.19 Å away), and lies 1.1 Å off the site, and one Ca atom has moved 0.8 Å towards the defect's site.", "These energies put the crystal 7 meV per atom above its competing phases of other formulas, which is within the functional's error, so it is taken as level with them, which narrows the chemical potentials' range or fixes them.", "At a charge of 0 the defect can capture an electron from the conduction-band bottom, which frees 1.00 eV. The atoms then move, by 2.2 amu^½ Å in mass-weighted distance, and give 0.46 eV to phonons, so the emission peaks at 0.54 eV. Of that relaxation, 0.09 eV is the correction for the cell's size, mostly for the ions' polarisation beyond it. The motion and its forces are only those within the cell. By the forces that set off that motion, the phonons' mean energy is 37 meV, and so the Huang–Rhys factor is 12. That makes the band 0.31 eV wide at half its height in the cold, and 0.39 eV at 300 K. The two states' parabolas cross 0.16 eV up, which is the classical barrier to capture without light. Any error in HSE06's gap passes into these energies. This capture is at the level (0/−1), 0.87 eV above the valence-band top and 1.00 eV below the conduction-band bottom. That isn't among the levels above, since the state at a charge of 0 misses being stable by 0.31 eV where it comes nearest. In that state, with one unpaired electron and 51% of the atoms' spin on two P, it has 3 Ca at 2.25 to 2.35 Å and 1 Sr at 2.60 Å, where P had 1 P at 2.18 Å (of which 1 P is now 3.27 Å away), and lies 0.9 Å off the site. Stiff modes rule the phonons' mean energy, so the Huang–Rhys factor is a lower bound. In our tests in GaN, this method's emission peaks were 0.15 to 0.9 eV too low."], "on_the_method": {"known_error": "Twenty donors' levels were 0.15 eV from measured ones on average, but the seven deeper than 0.1 eV were 0.4 off and the worst 1.4; formation energies were 0.5 eV off for Schottky and Frenkel pairs, nearly all in halides, and a like calculation of neutral oxygen vacancies was 0.8 eV off."}}, "run_times": {"this_property": ["Our DFT code, r²SCAN single point (13 atoms, 32 k-points): 6 s on 4 vCPUs (AMD EPYC).", "Our DFT code, HSE06 single point with band energies (13 atoms, 63 k-points, bands at 6 k-points): 4.2 min on 16 vCPUs (AMD EPYC).", "Our DFT code, r²SCAN single point with band energies (13 atoms, 63 k-points, bands at 4 k-points): 9 s on 4 vCPUs (AMD EPYC).", "Our DFT code, r²SCAN DFPT Γ-point phonons, permittivity and Born charges with their ground state (13 atoms, 84 k-points, further k-points of its own for the field's response): 66 s on 16 vCPUs (AMD EPYC).", "pydefect, finite-size charge corrections, 13 runs: 2 to 3 s each on 4 vCPUs (AMD EPYC), summing to 29 s.", "Its runs, timed or not, include those on the perfect crystal, and any on an element, but not those behind its hull of competing phases."]}}